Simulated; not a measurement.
{"formula": "KBiS2", "space_group": "R-3m", "property": "point defect", "of": {"defect": "F on S's site"}, "method": {"name": "r²SCAN+rVV10 supercell at one k-point, searched from several starting structures in PBEsol, corrected for its size, and set against HSE06's band edges", "program": "VASP 6.6.1, with our DFT code for the band edges and the permittivity, and pydefect 0.10.1 for the correction"}, "notes": ["Charges from +1 to −1 were calculated, in a supercell of 48 atoms whose images lie 11.3 Å apart. There, at one mean-value k-point, away from Γ, VASP relaxed 13 defect structures with PBEsol, and then, with r²SCAN+rVV10, the best at each charge that the defect held. A relaxation stops, often at its first step in the second functional, once it is predicted to gain under 4 meV more in the first or 8 meV in the second, and that gain is counted. One that runs out of steps may have up to 50 meV left. The size correction (after Kumagai and Oba) uses a static permittivity of 8 to 60 by axis.", "Only the nearest neighbours are listed, so longer bonds may be left out.", "The remaining notes are on the crystal's structure and ground state.", "Without spin–orbit coupling, the gap in r²SCAN+rVV10 of a compound of Pb, Bi or Po can be far wider than the real one, as it is in PbTe and Bi₂Te₃.", "With spin–orbit coupling a gap in r²SCAN+rVV10 is usually too narrow, so it needn't be nearer the real one than the gap without."], "caution": "The crystal's structure or ground state is in some doubt; see the notes after the results.", "values": {"host_band_gap_eV": 2.14, "stable_charges": [1, -1], "transition_levels": [{"charges": "+1/-1", "above_valence_band_eV": 1.98, "below_conduction_band_eV": 0.15}], "formation_energy_with_fermi_level_at_valence_band_top_eV": {"+1": -0.81, "-1": 3.15}, "formation_energy_with_fermi_level_in_mid_gap_eV": 0.26, "growth_for_these_energies": {"favours_the_defect": "most", "chemical_potentials_from_elements_at_0_K_eV": {"F": -3.72, "S": -0.8}, "in_equilibrium_with": ["elemental Bi", "solid KF from the Materials Project", "solid K₂BiF₅ from the Materials Project"]}}, "structure": {"cell": {"a": 4.105, "c": 22.032}, "sites": [["K", "3a", 0, 0, 0], ["Bi", "3b", 0, 0, 0.5], ["S", "6c", 0, 0, 0.2382]], "relaxed_in": "r²SCAN+rVV10", "starting_structure": "a measured one from the Crystallography Open Database"}, "ground_state": {"method": "r²SCAN+rVV10", "program": "our DFT code", "energy_above_hull_meV_per_atom": 0, "magnetic_order": "none"}, "notes_on_the_results": {"notes": ["Aligned by the mean electrostatic potential, HSE06's valence-band top lies 0.27 eV below r²SCAN+rVV10's, and its conduction-band bottom 0.09 eV above r²SCAN+rVV10's, whose gap is 1.78 eV with the supercell's settings. These values leave out spin–orbit coupling, which narrows the ground state's gap by 0.55 eV. Unless it is said below, a deep level stays put while those edges move, so its depth changes by that edge's shift.", "The level (+1/−1) takes more than one electron at once (negative U), and there the charge 0 lies 0.15 eV higher by a hydrogen-like estimate.", "At a charge of +1, it has 3 K at 2.71 to 2.74 Å and 3 Bi at 3.08 Å, where S had 3 Bi at 2.85 Å and 3 K at 3.16 Å, and lies 0.3 Å off the site. At a charge of −1, it has 1 Bi at 2.42 Å and 3 K at 2.53 to 3.38 Å, where S had 3 Bi at 2.85 Å and 3 K at 3.16 Å (of which 2 Bi are now 3.57 Å away), and lies 1.2 Å off the site.", "F₂ is taken as no richer than at 1000 K and 1 bar, and all else is at 0 K. With the Fermi level less than 0.81 eV above the valence-band top its energy is below zero, so it would form until it had pushed the Fermi level back.", "The remaining notes are on the crystal's structure and ground state.", "Learned potentials relaxed some other structures of this formula and put them higher, and DFT didn't calculate them, so one may still be lower."], "on_the_method": {"known_error": "Twenty donors' levels were 0.15 eV from measured ones on average, but the seven deeper than 0.1 eV were 0.4 off and the worst 1.4; formation energies were 0.5 eV off for Schottky and Frenkel pairs, nearly all in halides, and a like calculation of neutral oxygen vacancies was 0.8 eV off."}}, "run_times": {"this_property": ["Our DFT code, r²SCAN single point, 2 runs (4 atoms): 4 s (100 k-points) and 6 s (392 k-points) on 4 vCPUs (AMD EPYC).", "Our DFT code, r²SCAN single point with band energies, 4 runs (4 atoms, 100 k-points): from 4 s (bands at 15 k-points) to 7 s (bands at 69 k-points) on 4 vCPUs (AMD EPYC), summing to 22 s.", "Our DFT code, HSE06 single point with band energies (4 atoms, 100 k-points, bands at 5 k-points): 34 s on 16 vCPUs (AMD EPYC).", "Our DFT code, r²SCAN single point with band energies (4 atoms, 196 k-points, bands at 4 k-points): 7 s on 4 vCPUs (AMD EPYC).", "Our DFT code, r²SCAN DFPT Γ-point phonons, permittivity and Born charges with their ground state (4 atoms, 196 k-points, further k-points of its own for the field's response): 22 s on 4 vCPUs (AMD EPYC).", "Our DFT code, r²SCAN DFPT Γ-point phonons with their ground state (4 atoms, 578 k-points): 13 s on 16 vCPUs (AMD EPYC).", "pydefect, finite-size charge corrections, 12 runs: 2 to 3 s each on 4 vCPUs (AMD EPYC), summing to 30 s.", "Its runs, timed or not, include those on the perfect crystal, and any on an element, but not those behind its hull of competing phases."]}}